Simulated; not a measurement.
{"subject": "Diffusion of one Rh adatom on Pt(111)", "series": ["Adatoms on Pt(111), in which the adatom changes", "Rh adatoms on metals' close-packed faces, in which the substrate's metal changes"], "substrate": "The cell has Pt₆₄ and one adatom, in 11.10 × 11.10 Å at 60°, and is 22.3 Å high. It was cut from the fcc crystal (a = 3.926 Å in r²SCAN+rVV10), with close-packed rows along x, and its lowest 32 atoms are held. The clean slab was relaxed in each semilocal method, also from one random shake, which found nothing lower by over 0.02 eV. No other reconstruction was tried, whatever the real face does.", "method": {"r²SCAN+rVV10": "Plane-wave PAW in the DFT code, with a cutoff of 570 eV (the middle of a smooth one), 3 × 3 k-points centred on Γ, Gaussian smearing of 0.15 eV extrapolated to zero, and a dipole correction. Spin is collinear, with a free moment. Each site and saddle is converged to 0.03 eV/Å on DFT's own forces, and each saddle's DFT curvature along its path is negative or nearly zero, unless a doubt says otherwise. Forces had an SCF tolerance of 1e-6 eV an atom, which is looser than the default. Each energy had the default, and the program's search for lower electronic states.", "PBEsol": "Converged in the same way at its own lattice constant (-0.2%), with a cutoff of 420 eV. Its points began at r²SCAN+rVV10's, and it had no search of its own for other sites or paths.", "RPBE": "Converged in the same way at its own lattice constant (+1.7%), with a cutoff of 420 eV. Its points began at r²SCAN+rVV10's, and it had no search of its own for other sites or paths.", "search": "The learned potential PET-MAD-S v1.6.0 and then PET-OMat-S v1.0.0, corrected to this case's 13 r²SCAN+rVV10 points, proposed the structures. From 6 unlike places it found 2 sites and traced 2 paths between sites, and 4 exchanges with one surface atom, of which DFT followed the lowest if it came within about 0.6 eV of the hops. Every energy here is DFT's, but which sites a saddle joins, and the stability of each point in other directions, rest on that corrected potential. An exchange that DFT didn't follow can still end far below the adatom's lowest site.", "left_out": "The energies have no zero-point or thermal part, and no spin–orbit coupling. The cell is neutral, and the surface has no defects but those named."}, "known_errors": ["Against 87 measured barriers on flat faces, mostly of metals, r²SCAN+rVV10's median error is 26% (0.08 eV), more often too high than too low, which misses our mark of 20%. Between cases that share an adatom or a substrate and differ by over 0.1 eV, it has the right order in 169 of 186 pairs, with a mean error of 47% of the mean difference. The measurements have errors too, and those of different laboratories sometimes differ severalfold. On the 67 that all three have, the median errors are 25% in r²SCAN+rVV10, 26% in PBEsol and 19% in RPBE.", "Against 26 measured adsorption energies of metal atoms, nearly all on metals, r²SCAN+rVV10's median error is 26% (0.53 eV; always guessing the measured median gives 15%), and it binds too strongly in 21. That misses our mark of 10%.", "A harder search from other starts, begun on another potential, was made for 24 random cases of this sort. It changed none of 31 barriers by over 0.03 eV, and 2 more had a value in only one of the searches. Rearranged structures are only met by chance, and it met one over 0.1 eV below the usual search's lowest in 1 of those cases. In one its lowest site was 1.6 eV (20%) higher.", "In 15 random cases on flat metals, two more layers with a finer k-mesh and more vacuum changed barriers by a mean of 0.01 eV (2% of their mean size) and at most 0.03 eV, and adsorption energies by a mean of 0.04 eV (1% or less of their mean size) and at most 0.14 eV. In 1 case the larger cell gave no barrier. In one more the two cells' lowest sites were unlike structures, 2.8 eV apart.", "In 11 random cases on flat metals, a wider cell changed barriers by a mean of 0.01 eV (3% of their mean size) and at most 0.07 eV, and adsorption energies by a mean of 0.04 eV (1% of their mean size) and at most 0.11 eV. In one more the two cells' lowest sites were unlike structures, 1.1 eV apart."], "meanings": "An adsorption energy is from the clean slab and the free atom, and is negative where the atom binds. A barrier for hopping is the highest saddle on the lowest route that was found from the adatom's lowest site to a copy of it, less that site's energy. A structure counts as rearranged, and not as a site, if an atom of the slab has left its place, or if the adatom lies over 2 Å below where it would touch the slab from above (by covalent radii).", "doubts": ["Some of these results are doubtful; see the notes after them."], "energies_eV": {"barrier for hopping, in the easiest direction": {"r²SCAN+rVV10": 0.165, "PBEsol": 0.247, "RPBE": 0.227}, "adsorption energy": {"r²SCAN+rVV10": -4.167, "PBEsol": -4.803, "RPBE": -3.6}}, "agreement_between_methods": ["The barrier for hopping spans 0.082 eV among these 3 methods, or 38% of their mean size.", "The adsorption energy spans 1.203 eV among these 3 methods, or 29% of their mean size.", "They agree on the sign of each energy that more than one of them gives."], "rates_per_second": {"about": "At 25, 100, 250 and 400 °C, for crossing one copy of that saddle from the site that its barrier counts from, by transition-state theory with no tunnelling or recrossing. Every method takes r²SCAN+rVV10's prefactors, which treat the adatom alone, on a held slab, as a quantum harmonic oscillator. The prefactors haven't been checked against measurements, and an error of 0.1 eV in a barrier changes a rate 49-fold at 25 °C and 5.6-fold at 400 °C.", "hopping, in the easiest direction": {"prefactor": "1.7e12, 1.7e12, 1.8e12, 1.8e12 (from vibrations of 2.5, 3.0 and 4.9 THz at the site, and 4.0 and 5.4 THz across the saddle)", "note": "The barrier is under 3 kT from 400 °C in r²SCAN+rVV10. The motion is then no longer by separate hops, and the rate is only a scale.", "r²SCAN+rVV10": "2.8e9, 1.0e10, 4.5e10, 1.0e11", "PBEsol": "1.2e8, 8.1e8, 7.3e9, 2.5e10", "RPBE": "2.5e8, 1.5e9, 1.1e10, 3.5e10", "fastest_over_slowest": "24, 13, 6.2, 4.1"}}, "routes_in_r²SCAN+rVV10": {"barrier for hopping, in the easiest direction": "Routes of this height span the whole plane. On the corrected potential one of them has 2 moves, of 1.6 and 1.6 Å, and advances by (2.8, 0.0) Å."}, "sites_and_saddles_in_r²SCAN+rVV10": {"lowest site": {"place": "an fcc hollow (above no atom of the second layer)", "nearest_neighbours_A": "2 Pt at 2.49, 1 Pt at 2.50", "height_over_the_clean_slab's_outermost_atom_A": 1.83, "most_displaced_atom_of_the_slab": "Pt, by 0.15 Å", "adatom's_Bader_charge_e": 0.27, "adatom's_Hirshfeld_moment_muB": 1.25, "cell's_moment_muB": 6.07, "change_in_the_work_function_eV": -0.65, "atoms_around_the_adatom_A": "Rh 0.00 0.00 0.00; Pt -1.50 -0.87 -1.78; Pt 0.02 1.74 -1.79; Pt 1.51 -0.86 -1.79; Pt -2.77 1.61 -1.83; Pt 0.01 -3.21 -1.83; Pt 2.79 1.61 -1.83"}, "saddle of the hop": {"energy_over_the_lowest_site_eV": 0.165, "place": "a bridge", "nearest_neighbours_A": "2 Pt at 2.47, 1 Pt at 2.81", "height_over_the_clean_slab's_outermost_atom_A": 1.86, "most_displaced_atom_of_the_slab": "Pt, by 0.19 Å", "adatom's_Bader_charge_e": 0.31, "adatom's_Hirshfeld_moment_muB": 1.48, "cell's_moment_muB": 5.46, "change_in_the_work_function_eV": -0.67, "adatom's_rough_share_of_the_motion_along_the_path": 0.91, "atoms_around_the_adatom_A": "Rh 0.00 0.00 0.00; Pt -0.91 1.29 -1.90; Pt 0.66 -1.43 -1.90; Pt 1.90 1.10 -1.75; Pt -2.14 -1.23 -1.78; Pt 0.58 3.57 -1.86; Pt 3.38 -1.29 -1.86; Pt 0.57 0.33 -4.10"}, "other site 1": {"energy_over_the_lowest_site_eV": 0.099, "place": "an hcp hollow (above an atom of the second layer)", "nearest_neighbours_A": "2 Pt at 2.51, 1 Pt at 2.52", "height_over_the_clean_slab's_outermost_atom_A": 1.87, "most_displaced_atom_of_the_slab": "Pt, by 0.11 Å", "adatom's_Bader_charge_e": 0.3, "adatom's_Hirshfeld_moment_muB": 1.52, "cell's_moment_muB": 7.71, "change_in_the_work_function_eV": -0.68, "atoms_around_the_adatom_A": "Rh 0.00 0.00 0.00; Pt 1.47 0.86 -1.85; Pt -0.01 -1.70 -1.85; Pt -1.48 0.85 -1.85; Pt 2.78 -1.61 -1.87; Pt -0.01 3.23 -1.87; Pt -2.80 -1.61 -1.87; Pt -0.01 0.00 -4.11"}}, "clean_surface": {"work_function_eV": {"r²SCAN+rVV10": 5.83, "PBEsol": 5.81, "RPBE": 5.55}, "top_layer's_d_band_centre_from_the_Fermi_level_eV": {"r²SCAN+rVV10": {"Pt": -2.36}}}, "free_atom": {"moment_muB": {"r²SCAN+rVV10": 3.0, "PBEsol": 3.0, "RPBE": 3.0}}, "notes_on_the_results": {"doubts": ["For the clean slab, the program warned in r²SCAN+rVV10 that it couldn't rule out a lower magnetic state."]}, "run_times": ["r²SCAN+rVV10 relaxation of a bulk metal in the DFT code (1 atoms): 10 s on 8 vCPUs (AMD EPYC).", "r²SCAN+rVV10 relaxation of a clean slab (64 atoms): 1,161 s on 16 vCPUs (AMD EPYC).", "search for sites and paths on the learned potential PET-MAD-S v1.6.0 (65 atoms): 219 s on 8 vCPUs (AMD EPYC).", "r²SCAN+rVV10 single points that steer the search in the DFT code, 3 runs (65 atoms): 18 to 34 s each on one H100.", "search for sites and paths on the learned potential PET-OMat-S v1.0.0, corrected to the DFT points so far, 3 runs (65 atoms): 90 to 136 s each on 8 vCPUs (AMD EPYC).", "r²SCAN+rVV10 points that settle a minimum, and its search for lower states, in the DFT code, 2 runs (65 atoms): 54 to 81 s each on one H100.", "r²SCAN+rVV10 points that settle a saddle, and its search for lower states, in the DFT code (65 atoms): 57 s on one H100.", "r²SCAN+rVV10 single point of a clean slab, with the search for lower states, in the DFT code (64 atoms): 1,027 s on 16 vCPUs (AMD EPYC).", "r²SCAN+rVV10 states of a free atom in the DFT code (1 atoms): 56 s on 8 vCPUs (AMD EPYC).", "r²SCAN+rVV10 single points for the adatom's vibrations in the DFT code, 2 runs (65 atoms): 44 to 84 s each on one H100.", "PBEsol relaxation of a bulk metal in the DFT code (1 atoms): 7 s on 8 vCPUs (AMD EPYC).", "PBEsol relaxation of a clean slab, 2 runs (64 atoms): 21 to 217 s each on 16 vCPUs (AMD EPYC).", "PBEsol single point of a clean slab, with the search for lower states, in the DFT code (64 atoms): 193 s on 16 vCPUs (AMD EPYC).", "PBEsol states of a free atom in the DFT code (1 atoms): 15 s on 8 vCPUs (AMD EPYC).", "PBEsol points that settle a minimum, and its search for lower states, in the DFT code, 2 runs (65 atoms): 28 to 31 s each on one H100.", "PBEsol points that settle a saddle, and its search for lower states, in the DFT code (65 atoms): 30 s on one H100.", "RPBE relaxation of a bulk metal in the DFT code (1 atoms): 8 s on 8 vCPUs (AMD EPYC).", "RPBE relaxation of a clean slab, 2 runs (64 atoms): 15 to 217 s each on 16 vCPUs (AMD EPYC).", "RPBE single point of a clean slab, with the search for lower states, in the DFT code (64 atoms): 237 s on 16 vCPUs (AMD EPYC).", "RPBE states of a free atom in the DFT code (1 atoms): 13 s on 8 vCPUs (AMD EPYC).", "RPBE points that settle a minimum, and its search for lower states, in the DFT code, 2 runs (65 atoms): 31 to 32 s each on one H100.", "RPBE points that settle a saddle, and its search for lower states, in the DFT code (65 atoms): 47 s on one H100."]}